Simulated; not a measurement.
{"formula": "Ca4Ti3SnSi4O20", "space_group": "P-1", "property": "effective masses", "method": {"name": "r²SCAN without spin–orbit coupling or phonons, as the bare bands' conductivity masses, averaged over each edge's carriers at 300 K", "program": "The DFT code and BoltzTraP2 26.3.1"}, "notes": ["A carrier's mass is the harmonic mean over directions.", "The distance to the next band is the least at one k-point, among the states within 0.1 eV of the edge.", "Values are capped at 50 mₑ. A heavier mass is only rough, and the interpolation's noise can make it far too light.", "The calculated cell is nearly 2 copies of a smaller one. That folds the bands, so the next band can be the same one, brought from another wavevector.", "The remaining notes are on the crystal's structure and ground state.", "In a wide-gap oxide of Ti, V, Nb, Ta, Mo or W, the gap in r²SCAN is typically 0 to 15% below the measured edge of absorption, by our tests."], "caution": "Some of these results are doubtful; see the notes after them.", "values": {"electron_mass_mₑ": 6.6, "electron_masses_by_direction_mₑ": {"at 18° from a": 3.5, "at 19° from the normal to the ac plane": 5.9, "normal to the ab plane": "over 50"}, "electron_density_of_states_mass_mₑ": 7.3, "effective_density_of_conduction_states_at_300_K_per_cm3": 5e+20, "distance_to_the_next_conduction_band_eV": 0.01, "hole_mass_mₑ": 4.9, "hole_masses_by_direction_mₑ": {"at 6° from [110]": 2.5, "at 19° from the normal to the ab plane": 6.7, "at 18° from [1−10]": 16}, "hole_density_of_states_mass_mₑ": 8.3, "effective_density_of_valence_states_at_300_K_per_cm3": 6e+20, "distance_to_the_next_valence_band_eV": 0.0}, "structure": {"cell": {"a": 5.46, "b": 5.493, "c": 13.005, "alpha": 92.21, "beta": 92.6, "gamma": 105.9}, "sites": [["Ca", "2i", 0.0366, 0.7052, 0.3649], ["Ca", "2i", 0.4607, 0.8037, 0.1268], ["Ti", "1a", 0, 0, 0], ["Ti", "2i", 0.247, 0.2538, 0.2472], ["Sn", "1h", 0.5, 0.5, 0.5], ["Si", "2i", 0.1955, 0.5544, 0.8776], ["Si", "2i", 0.3055, 0.9402, 0.6282], ["O", "2i", 0.0811, 0.5077, 0.1875], ["O", "2i", 0.0941, 0.9534, 0.712], ["O", "2i", 0.1953, 0.055, 0.1243], ["O", "2i", 0.2078, 0.33, 0.9547], ["O", "2i", 0.2369, 0.6677, 0.5626], ["O", "2i", 0.2544, 0.8259, 0.9439], ["O", "2i", 0.2846, 0.1578, 0.549], ["O", "2i", 0.291, 0.4467, 0.3695], ["O", "2i", 0.414, 0.546, 0.7965], ["O", "2i", 0.415, 1.0003, 0.3092]], "relaxed_in": "r²SCAN", "starting_structure": "a calculated one from the Materials Project"}, "ground_state": {"method": "r²SCAN", "program": "dft", "energy_above_hull_meV_per_atom": 1, "magnetic_order": "none"}, "notes_on_the_results": {"notes": ["Electrons: 3.54 mₑ at 18° from a, 5.92 at 19° from the normal to the ac plane and 400 normal to the ab plane, with a harmonic mean of 6.62. Their density-of-states mass, with all bands and valleys, is 7.33 mₑ. At the edge's own wavevector, the next band lies 0.08 eV higher. Among the states within 0.1 eV of the edge, that vertical distance falls to about 0.01 eV."], "on_the_method": {"known_error": "We have no test on bands as narrow as its electrons' and holes', whose masses depend strongly on the functional, and whose real carriers often hop as small polarons."}}, "run_times": {"this_property": ["r²SCAN single point with band energies, 6 runs (32 atoms, 30 k-points): from 9 s (bands at 1 k-point) to 88 s (bands at 289 k-points) on 16 vCPUs (AMD EPYC), summing to 4.4 min.", "BoltzTraP2, band interpolation and Boltzmann transport (32 atoms, 13 bands, 364 irreducible k-points): 11 s on 4 vCPUs (AMD EPYC).", "Together these used 71 vCPU-minutes."]}}